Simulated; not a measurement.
{"formula": "LaRhCu", "space_group": "Imma", "property": "relaxed structure and formation energy", "method": {"name": "r²SCAN", "program": "dft", "known_error": "On alloys and other crystals with few anions or none in our tests, it missed measured formation enthalpies by 0.05 eV per atom and volumes by 1.5% on average. Its competing phases and elements may have used any of our builds. Put on one zero, their energies agreed within 0.13 meV per atom in nine of ten, but about one magnetic run in fifty ended in another state."}, "notes": ["A learned potential took the relaxation's first steps, and DFT finished it. No distortion of lower symmetry was looked for, except any that an order of spins or orbitals brings, so the crystal may be unstable against one.", "The hull is built from a list of measured and predicted phases of these elements, in the same method. Most of those were relaxed by a learned potential and then loosely by DFT, which in a few left the potential's cell as it was.", "In our tests the cohesive energies of 22 transition metals missed by 0.4 eV per atom on average, and a compound carries its elements' errors in proportion.", "The states at the Fermi level are averaged over about 0.1 eV.", "The formation energy is relative to double hcp La, fcc Rh and fcc Cu.", "Our list of phases has no other structure of this formula, so none was compared."], "structure": {"cell": {"a": 4.889, "b": 5.709, "c": 7.873}, "sites": [["La", "4e", 0, 0.25, 0.6194], ["Rh", "4a", 0, 0, 0], ["Cu", "4c", 0.25, 0.25, 0.25]], "relaxed_in": "r²SCAN", "before_relaxation": {"source": "a calculated one from the Alexandria database", "space_group": "Imma", "cell": {"a": 4.939, "b": 5.744, "c": 7.934}, "sites": [["La", "4e", 0, 0.25, 0.6201], ["Rh", "4a", 0, 0, 0], ["Cu", "4c", 0.25, 0.25, 0.25]]}}, "values": {"formation_energy_eV_per_atom": -0.501, "energy_above_hull_meV_per_atom": 60, "cohesive_energy_eV_per_atom": 4.92, "band_gap_eV": 0.0, "states_at_fermi_level_per_eV_per_atom": 0.4, "unenhanced_sommerfeld_coefficient_mJ_per_K2_per_mol_of_atoms": 0.93, "density_g_per_cm3": 9.23, "volume_Å3_per_atom": 18.31, "magnetic_order": "none", "dimensions_of_bonding": 3, "is_polar": false, "nearest_neighbours_Å": {"Cu–Cu": 2.44, "Rh–Cu": 2.72, "La–Rh": 2.98}, "neighbours": {"La": "6 Rh (4 at 2.98 and 2 at 3.32 Å), 6 Cu (2 at 3.16 and 4 at 3.27 Å) and 4 La (2 at 3.19 and 2 at 3.42 Å)", "Rh": "4 Cu at 2.72 Å, 2 Rh at 2.85 Å and 6 La (4 at 2.98 and 2 at 3.32 Å) [icosahedron]", "Cu": "2 Cu at 2.44 Å (180° apart), 4 Rh at 2.72 Å and 6 La (2 at 3.16 and 4 at 3.27 Å) [icosahedron]"}, "lowest_mixture_of_other_formulas": [{"formula": "LaRh", "space_group": "P6_3/mmc", "share_of_atoms": 0.5, "formation_energy_eV_per_atom": -0.812, "structure_is_from": "Alexandria"}, {"formula": "LaRhCu4", "space_group": "Cmmm", "share_of_atoms": 0.5, "formation_energy_eV_per_atom": -0.31, "structure_is_by_analogy": true}], "energy_above_that_mixture_meV_per_atom": 60}, "notes_on_the_results": {"notes": ["The relaxed crystal is itself among the listed phases, one from Alexandria.", "No lower state came from starting with parallel spins."]}, "run_times": {"relaxation_and_ground_state": ["The learned potential PET-MAD, first guess at the structure, which DFT may not use (6 atoms): 12 s on 4 vCPUs (AMD EPYC).", "r²SCAN single point, 5 runs (6 atoms): from 8 s (75 k-points, spin-polarised) to 23 s (10×10×10 k-mesh) on 4 vCPUs (AMD EPYC), summing to 72 s.", "r²SCAN relaxation (6 atoms, 384 k-points, 5 steps): 22 s on 4 vCPUs (AMD EPYC).", "r²SCAN single point with band energies (6 atoms, 384 k-points, bands at 322 k-points): 8 s on 16 vCPUs (AMD EPYC).", "Together these used 9.2 vCPU-minutes."]}}